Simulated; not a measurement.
{"formula": "AgCdInSe3", "space_group": "Cm", "property": "point defect", "of": {"defect": "Co on In's site"}, "method": {"name": "r²SCAN+rVV10 supercell at one k-point, searched from several starting structures in PBEsol, corrected for its size, and set against HSE06's band edges", "program": "VASP 6.6.1, with our DFT code for the band edges and the permittivity, and pydefect 0.10.1 for the correction", "known_error": "Twenty-nine levels of Ti to Cu, nearly all in tetrahedral semiconductors, were 0.2 eV from measured ones on average, but both in gaps of over 3.5 eV were 0.8 too high; formation energies were 0.5 eV off for Schottky and Frenkel pairs, nearly all in halides, and a like calculation of neutral oxygen vacancies was 0.8 eV off."}, "notes": ["Where Co has a partly filled d or f shell, its levels are less sure, since r²SCAN misplaces such a shell.", "An electron that might trap itself beside it wasn't sought. Only the nearest neighbours are listed, so longer bonds may be left out.", "The remaining notes are on the crystal's structure and ground state.", "r²SCAN+rVV10 puts Cu's and Ag's filled d levels too high, so such a compound's gap is typically 0.6 to 1.1 eV too narrow, and can close."], "caution": "Some of these results are doubtful; see the notes after them.", "structure": {"cell": {"a": 14.222, "b": 4.262, "c": 6.125, "beta": 115.62}, "sites": [["Ag", "2a", 0, 0, 0], ["Cd", "2a", 0.3344, 0, 0.3319], ["In", "2a", 0.6626, 0, 0.6458], ["Se", "2a", 0.1652, 0, 0.9042], ["Se", "2a", 0.4988, 0, 0.2459], ["Se", "2a", 0.831, 0, 0.5826]], "relaxed_in": "r²SCAN+rVV10", "starting_structure": "a calculated one, made by putting other elements into a structure from the Materials Project or the Crystallography Open Database and relaxing it with the learned potential PET-OMat"}, "values": {"host_band_gap_eV": 0.74, "stable_charges": [0, -1], "transition_levels": [{"charges": "0/-1", "above_valence_band_eV": 0.18, "below_conduction_band_eV": 0.55}], "formation_energy_with_fermi_level_at_valence_band_top_eV": {"0": 0.95, "-1": 1.13}, "formation_energy_with_fermi_level_in_mid_gap_eV": 0.76, "growth_for_these_energies": {"favours_the_defect": "most", "chemical_potentials_from_elements_at_0_K_eV": {"Co": -0.24, "In": -1.15}, "in_equilibrium_with": ["the phases into which the crystal would decompose, in its place", "elemental Ag", "solid AgInSe₂ from the Materials Project", "solid CoSe₂ from the Materials Project"]}, "unpaired_electrons": {"0": 4, "-1": 3}, "capture_of_a_carrier": {"charge_before": 0, "captures": "electron", "zero_phonon_line_eV": 0.55, "relaxation_energy_eV": 0.12, "mean_phonon_energy_meV": null, "huang_rhys_factor": null, "classical_barrier_to_nonradiative_capture_eV": null, "emission_peak_if_radiative_eV": 0.43, "emission_width_at_300_K_eV": 0.19}}, "ground_state": {"method": "r²SCAN+rVV10", "program": "our DFT code", "energy_above_hull_meV_per_atom": 14, "magnetic_order": "none"}, "notes_on_the_results": {"notes": ["Charges from +2 to −4 were calculated, in a supercell of 48 atoms whose images lie 10.5 Å apart. There, at one mean-value k-point, away from Γ, VASP relaxed 33 defect structures with PBEsol, and then, with r²SCAN+rVV10, the best at each charge that the defect held. A relaxation stops, often at its first step in the second functional, once it is predicted to gain under 4 meV more in the first or 8 meV in the second, and that gain is counted. One that runs out of steps may have up to 50 meV left. The size correction (after Kumagai and Oba) uses a static permittivity of 10.0 to 11.1 by axis, from our DFT code's perturbation theory with r²SCAN. That functional gives this crystal a direct gap of only 0.22 eV, so the permittivity is a rough one, from a coarse k-mesh that avoids the points of high symmetry.", "Aligned by the mean electrostatic potential, HSE06's valence-band top lies 0.35 eV below r²SCAN+rVV10's, and its conduction-band bottom 0.23 eV above r²SCAN+rVV10's, whose gap is 0.16 eV with the supercell's settings. Unless it is said below, a deep level stays put while those edges move, so its depth changes by that edge's shift.", "At a charge of 0, with four unpaired electrons and 71% of the atoms' spin on one Co, it has 4 Se at 2.32 to 2.44 Å, where In had 4 Se at 2.55 to 2.65 Å. At a charge of −1, with three unpaired electrons and 88% of the atoms' spin on one Co, it has 4 Se at 2.35 to 2.44 Å, where In had 4 Se at 2.55 to 2.65 Å.", "These energies put the crystal 14 meV per atom above its competing phases of other formulas, which is within the functional's error, so it is taken as level with them, which narrows the chemical potentials' range or fixes them.", "At a charge of 0 the defect can capture an electron from the conduction-band bottom, which frees 0.55 eV. The atoms then move, by 1.5 amu^½ Å in mass-weighted distance, and give 0.12 eV to phonons, so the emission peaks at 0.43 eV. Of that relaxation, 0.07 eV is the correction for the cell's size, mostly for the ions' polarisation beyond it. The motion and its forces are only those within the cell. They relax too little within the cell for the phonons' energy to be told from noise, but by a classical estimate the band is 0.19 eV wide at half its height at 300 K. As it came, that energy is 23 meV, for a Huang–Rhys factor of 5.4, which is only for information. The two states' parabolas cross 0.38 eV up, which is the classical barrier to capture without light. Any error in HSE06's gap passes into these energies. This isn't the light of a transition within Co's own d or f shells, which wasn't calculated. With so little relaxation the barrier can't be told from noise either. In our tests in GaN, this method's emission peaks were 0.15 to 0.9 eV too low.", "With the Fermi level at the valence-band top, the formation energy is 2.12 eV at a charge of +2, 2.97 eV at −2, 5.81 eV at −3 and 8.74 eV at −4. By these runs those charges are never stable, and in a larger cell the defect may not keep them."]}, "run_times": {"this_property": ["Our DFT code, r²SCAN single point, 2 runs (6 atoms): 9 s (60 k-points) and 12 s (243 k-points) on 4 vCPUs.", "Our DFT code, r²SCAN single point with band energies, 4 runs (6 atoms, 135 k-points): from 10 s (bands at 5 k-points) to 32 s (bands at 205 k-points) on 4 vCPUs, summing to 80 s.", "Our DFT code, HSE06 single point with band energies, 2 runs (6 atoms, 135 k-points): 2.5 min (bands at 1 k-point) and 3.6 min (bands at 5 k-points) on 16 vCPUs (AMD EPYC).", "Our DFT code, HSE06 single point (6 atoms, 135 k-points): 2.6 min on 16 vCPUs (AMD EPYC).", "Our DFT code, r²SCAN DFPT permittivity and Born charges with their ground state (6 atoms, 48 k-points): 3.6 min on 4 vCPUs (AMD EPYC).", "Our DFT code, r²SCAN DFPT Γ-point phonons with their ground state (6 atoms, 48 k-points): 4.3 min on 16 vCPUs (AMD EPYC).", "pydefect, finite-size charge corrections, 38 runs: 2 to 3 s each on 4 vCPUs, summing to 84 s.", "Its runs, timed or not, include those on the perfect crystal, and any on an element, but not those behind its hull of competing phases."]}}